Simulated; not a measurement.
{"formula": "LaAu9Ga3", "space_group": "C2/m", "property": "plasma frequency and Fermi velocity", "method": {"name": "r²SCAN", "program": "The DFT code and BoltzTraP2 26.3.1", "known_error": "In our tests on 28 metals, its plasma frequencies missed the measured ones by 13% in the median and were mostly too high, most of all in the magnets Fe and FeSn, at 1.7 and 2.6 times the measured."}, "notes": ["BoltzTraP2 interpolated the bands from 15119 irreducible k-points. The sums over the Fermi surface are at 300 K, without spin–orbit coupling. The plasma frequency is Drude's, unscreened. All electrons are taken to have one mean free path λ, which isn't calculated. Correlations that make electrons heavier are left out."], "structure": {"cell": {"a": 5.395, "b": 13.559, "c": 6.864, "beta": 106.53}, "sites": [["La", "2a", 0, 0, 0], ["Au", "2c", 0, 0, 0.5], ["Au", "8j", 0.069, 0.3922, 0.2147], ["Au", "8j", 0.1207, 0.1794, 0.3333], ["Ga", "2d", 0, 0.5, 0.5], ["Ga", "4e", 0.25, 0.25, 0]], "relaxed_in": "r²SCAN", "starting_structure": "a calculated one from the Alexandria database"}, "values": {"plasma_frequency_eV": 4.67, "rms_fermi_velocity_1e5_m_per_s": 6.94, "resistivity_times_mean_free_path_1e-16_ohm_m2": 16.6, "lowest_plasma_frequency_eV": 4.31, "highest_plasma_frequency_eV": 5.24, "resistivity_times_mean_free_path_along_best_axis_1e-16_ohm_m2": 13.8, "resistivity_times_mean_free_path_along_worst_axis_1e-16_ohm_m2": 19.1}, "ground_state": {"method": "r²SCAN", "program": "dft", "energy_above_hull_meV_per_atom": 35, "magnetic_order": "none"}, "notes_on_the_results": {"notes": ["The plasma frequency is 5.24 eV at 7° from [10−1], 4.40 at 21° from [101] and 4.31 along b, with a root mean square of 4.67. On their own k-mesh, these sums have 0.32 states per eV and atom at the Fermi level.", "The resistivity times λ is 13.8 × 10⁻¹⁶ Ω m² at 7° from [10−1], 17.9 at 21° from [101] and 19.1 along b, with a harmonic mean of 16.6."]}, "run_times": {"this_property": ["r²SCAN single point with band energies, 31 runs (13 atoms, 240 k-points): from 19 s (bands at 104 k-points) to 2.6 min (bands at 1,007 k-points) on 16 vCPUs, summing to 29 min.", "BoltzTraP2, band interpolation and Boltzmann transport, 4 runs (13 atoms, 6 bands): from 5 s (104 irreducible k-points) to 24 s (1,845 irreducible k-points) on 4 vCPUs (AMD EPYC), summing to 46 s.", "BoltzTraP2, band interpolation and Boltzmann transport, 2 runs (13 atoms, 6 bands): 75 s (5,392 irreducible k-points) and 12 min (15,119 irreducible k-points) on 32 vCPUs.", "Together these used 15 vCPU-hours."]}}